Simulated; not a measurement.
{"formula": "Gd3LuV4O16", "space_group": "C222", "property": "electric field gradients and quadrupole couplings", "method": {"name": "r²SCAN", "program": "dft", "known_error": "In our tests on 74 crystals, none a known magnet or with a U, 83 quadrupole couplings lay typically 10% from the measured ones, but small ones can be far off, and in four salts with nearly degenerate d orbitals Fe's Mössbauer splittings were mostly 1.6 to 3 times too large."}, "notes": ["The gradients are for atoms at rest. Vzz is the tensor's principal value of largest size. A coupling is the size of eQVzz/h, for the isotope's tabulated quadrupole moment Q (Stone, IAEA, INDC(NDS)-0833, 2021). A site's number counts its element's sites in the structure's order.", "Spin–orbit coupling is left out, which can move the gradients at and beside Gd and Lu. In our tests it moved some heavy elements' by next to nothing, and Bi's in Bi₂Se₃ by over half.", "The gradient at Gd1 and Gd2 is less sure than the known error says: in our tests on three metals, Gd's was 0.4 to 1.6 times the measured one.", "The gradients are those of the magnetic state, whose order, uneven filling of the orbitals or slight distortion can give a site a gradient or an asymmetry that the structure's symmetry forbids. Where it makes a site's atoms differ, the largest is given. An NQR line leaves out the hyperfine field of that order, which would split it.", "The remaining notes are on the crystal's structure and ground state.", "In a wide-gap oxide of Ti, V, Nb, Ta, Mo or W, the gap in r²SCAN is typically 0 to 15% below the measured edge of absorption, by our tests.", "r²SCAN can choose the wrong magnetic order, or give one to a crystal that really has none."], "caution": "Some of these results are doubtful; see the notes after them.", "structure": {"cell": {"a": 6.31, "b": 10.121, "c": 10.141}, "sites": [["Gd", "2a", 0, 0, 0], ["Gd", "4k", 0.25, 0.25, 0.2526], ["Lu", "2c", 0.5, 0, 0.5], ["V", "2b", 0, 0.5, 0], ["V", "2d", 0, 0, 0.5], ["V", "4k", 0.25, 0.25, 0.7442], ["O", "8l", 0.0785, 0.159, 0.8373], ["O", "8l", 0.0793, 0.3441, 0.6527], ["O", "8l", 0.1726, 0.4082, 0.0914], ["O", "8l", 0.1757, 0.0905, 0.4094]], "relaxed_in": "r²SCAN", "starting_structure": "a guess, made by putting other elements into another crystal's structure, and relaxing or resizing it with learned potentials"}, "values": {"sites": {"Gd1": {"Vzz_1e21_V_per_m2": 3.69, "asymmetry": 0.71, "isotope": "155Gd", "quadrupole_coupling_size_MHz": 113, "highest_NQR_line_MHz": 61.3}, "Gd2": {"Vzz_1e21_V_per_m2": 8.46, "asymmetry": 0.01, "isotope": "155Gd", "quadrupole_coupling_size_MHz": 260, "highest_NQR_line_MHz": 130}, "Lu": {"Vzz_1e21_V_per_m2": 11.1, "asymmetry": 0.2, "isotope": "175Lu", "quadrupole_coupling_size_MHz": 941, "highest_NQR_line_MHz": 201}, "V1": {"Vzz_1e21_V_per_m2": -4.22, "asymmetry": 0.04, "Vzz_axis": "along a", "isotope": "51V", "quadrupole_coupling_size_MHz": 5.3, "highest_NQR_line_MHz": 1.14}, "V2": {"Vzz_1e21_V_per_m2": -4.78, "asymmetry": 0.04, "Vzz_axis": "along a", "isotope": "51V", "quadrupole_coupling_size_MHz": 6.01, "highest_NQR_line_MHz": 1.29}, "V3": {"Vzz_1e21_V_per_m2": -3.47, "asymmetry": 0.01, "Vzz_axis": "along a", "isotope": "51V", "quadrupole_coupling_size_MHz": 4.37, "highest_NQR_line_MHz": 0.936}, "O1": {"Vzz_1e21_V_per_m2": 1.99, "asymmetry": 0.72, "isotope": "17O", "quadrupole_coupling_size_MHz": 1.23, "highest_NQR_line_MHz": 0.341}, "O2": {"Vzz_1e21_V_per_m2": 2.06, "asymmetry": 0.82, "isotope": "17O", "quadrupole_coupling_size_MHz": 1.28, "highest_NQR_line_MHz": 0.348}, "O3": {"Vzz_1e21_V_per_m2": 1.89, "asymmetry": 0.76, "isotope": "17O", "quadrupole_coupling_size_MHz": 1.17, "highest_NQR_line_MHz": 0.321}, "O4": {"Vzz_1e21_V_per_m2": 2.0, "asymmetry": 0.72, "isotope": "17O", "quadrupole_coupling_size_MHz": 1.24, "highest_NQR_line_MHz": 0.343}}}, "ground_state": {"method": "r²SCAN", "program": "dft", "energy_above_hull_meV_per_atom": 3, "magnetic_order": "ferrimagnetic", "kind_of_order_is_decided_in_this_method": false}, "notes_on_the_results": {"notes": ["By Löwdin's projections, V1's d orbitals hold 3.27 electrons, and dxy + dx²−y² − (dxz + dyz)/2 − dz² is −0.02, with z along the axis of Vzz; V2's d orbitals hold 3.26 electrons, and dxy + dx²−y² − (dxz + dyz)/2 − dz² is −0.01, with z along the axis of Vzz; V3's d orbitals hold 3.27 electrons, and dxy + dx²−y² − (dxz + dyz)/2 − dz² is −0.01, with z along the axis of Vzz. These counts move charge from anions to cations, so they compare only between sites with like neighbours, and to about 0.03 electron. A positive imbalance makes Vzz more positive, but uneven p orbitals, which aren't counted, often outweigh it.", "Where the asymmetry is near 1, Vzz's sign and axis say little.", "The remaining notes are on the crystal's structure and ground state.", "The magnetic order is undecided, since the lowest states are too close to rank with confidence."]}, "run_times": {"this_property": ["r²SCAN single point with electric field gradients (24 atoms, 120 k-points, spin-polarised): 1.8 min on 16 vCPUs (Intel Xeon).", "r²SCAN single point (24 atoms, 120 k-points, spin-polarised): 42 s on 16 vCPUs (AMD EPYC).", "Together these used 39 vCPU-minutes."]}}